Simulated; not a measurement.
{"material": "amorphous Sr₀.₈Y₀.₂O₁.₁ on GaN", "family": "amorphous insulators on GaN and silicon carbide", "design": {"channel": "GaN", "host": "Sr", "guest": "Y", "share": 0.2, "nitrogen": 0}, "what": "one periodic stack of amorphous Sr₀.₈Y₀.₂O₁.₁ and GaN(0001), with two interfaces", "formula": "Ga120Sr40Y10H18N120O64", "method": "Quenched from the melt with the learned potential PET-MAD, and partly relaxed in r²SCAN with the channel's inner planes held. The barriers use this stack's line-up, HSE06 edges for the channel, and dielectric-dependent PBE0 edges for the vibrating glass. The channel is two mirrored halves, whose backs are capped with hydrogen and face each other across a gap.", "check_against_measurements": {"summary": "Barriers for holes were compared with 18 photoemission values from three groups, mostly of simple oxides on GaN. A change of insulator within one group's values was 0.63 eV off, against 1.03 eV for predicting no change, but among the metal oxides alone it was hardly better than predicting no change. Barriers for electrons failed the same check (1.6 eV off, no better than no change), and oxynitrides, the interface's own dipole and the other properties are unchecked.", "properties": {"barrier for holes": {"bar": "missed, with an error in a change of 0.63 eV, where 0.5 was allowed and predicting no change gives 1.03", "least_change_taken_as_resolved": "0.65 eV"}}, "failed": {"barrier for electrons": "an error in a change of 1.63 eV, against a bar of 0.50 and 1.60 for predicting no change"}}, "known_limit": "Against 12 measured cases on GaN and SiC, ten of this method's conduction edges were within about 0.8 eV, as often high as low. MgO's was about 3 eV too low, and that of an oxide of Al and Ti 1.5 eV too high. So a change in the barrier for electrons between insulators was no better than predicting none.", "caveats": ["By our own rule, a cell is partly crystallised if its cations' strongest Bragg peak is over half a perfect crystal's. Glassy ones have 0.15 to 0.4 of it, and some lie between.", "The hybrid's gaps of these glasses can miss those of real films by about 2 eV either way. Silica's is 9.9 eV against a measured 8.9 (Afanas'ev and Stesmans, 2000), and MgO's barriers on GaN are 2.3 eV for holes and 0.1 for electrons, against a measured 1.2 and 2.8 (Supardan and colleagues, 2019)."], "quench_ps": 13.8, "partly_crystallised": false, "strongest_bragg_peak_of_the_cations": 0.234, "barriers_ev": {"electrons": 1.425, "holes": -0.129}, "r2scan_gap_at_one_k_point_ev": 0.768, "largest_force_left_ev_angstrom": 0.093, "structure_from_learned_potential": {"lattice_angstrom": [[9.567, 5.524, 0.0], [-9.567, 5.524, 0.0], [0.0, 0.0, 52.472]], "sites_fractional": [["Ga", 0.006, 0.4983, 0.5269], ["Ga", 0.1608, 0.8331, 0.5382], ["Ga", 0.0055, 0.0059, 0.5381], ["Ga", 0.1672, 0.3396, 0.5354], ["Ga", 0.352, 0.6741, 0.5384], ["Ga", 0.3355, 0.1809, 0.5359], ["Ga", 0.5033, 0.4993, 0.5271], ["Ga", 0.6788, 0.8327, 0.5347], ["Ga", 0.494, 0.0046, 0.5364], ["Ga", 0.6702, 0.3345, 0.5251], ["Ga", 0.8304, 0.6552, 0.5361], ["Ga", 0.8265, 0.1591, 0.5366], ["N", 0.1755, 0.6687, 0.5248], ["N", 0.3263, 0.0035, 0.5242], ["N", 0.1676, 0.1737, 0.5228], ["N", 0.3385, 0.505, 0.5224], ["N", 0.5088, 0.8413, 0.5237], ["N", 0.5044, 0.3345, 0.5196], ["N", 0.671, 0.6641, 0.5213], ["N", 0.8398, 0.0029, 0.5227], ["N", 0.6641, 0.1643, 0.522], ["N", 0.8397, 0.4993, 0.5198], ["N", 0.9946, 0.83, 0.5243], ["N", 0.9937, 0.3257, 0.5219], ["Ga", 0.1713, 0.671, 0.4854], ["Ga", 0.3321, 0.0005, 0.4864], ["Ga", 0.1656, 0.1664, 0.4859], ["Ga", 0.3315, 0.5009, 0.4847], ["Ga", 0.5016, 0.8345, 0.4863], ["Ga", 0.4977, 0.3315, 0.4826], ["Ga", 0.6693, 0.6689, 0.4841], ["Ga", 0.8354, 0.0005, 0.4858], ["Ga", 0.6665, 0.1625, 0.4844], ["Ga", 0.8348, 0.5026, 0.4826], ["Ga", 1.0, 0.8343, 0.4867], ["Ga", 0.9987, 0.3292, 0.4845], ["N", 0.0, 0.5, 0.473], ["N", 0.1667, 0.8333, 0.473], ["N", 0.0, 0.0, 0.473], ["N", 0.1667, 0.3333, 0.473], ["N", 0.3333, 0.6667, 0.473], ["N", 0.3333, 0.1667, 0.473], ["N", 0.5, 0.5, 0.473], ["N", 0.6667, 0.8333, 0.473], ["N", 0.5, 0.0, 0.473], ["N", 0.6667, 0.3333, 0.473], ["N", 0.8333, 0.6667, 0.473], ["N", 0.8333, 0.1667, 0.473], ["Ga", 0.0, 0.5, 0.4357], ["Ga", 0.1667, 0.8333, 0.4357], ["Ga", 0.0, 0.0, 0.4357], ["Ga", 0.1667, 0.3333, 0.4357], ["Ga", 0.3333, 0.6667, 0.4357], ["Ga", 0.3333, 0.1667, 0.4357], ["Ga", 0.5, 0.5, 0.4357], ["Ga", 0.6667, 0.8333, 0.4357], ["Ga", 0.5, 0.0, 0.4357], ["Ga", 0.6667, 0.3333, 0.4357], ["Ga", 0.8333, 0.6667, 0.4357], ["Ga", 0.8333, 0.1667, 0.4357], ["N", 0.1667, 0.6667, 0.4235], ["N", 0.3333, 1.0, 0.4235], ["N", 0.1667, 0.1667, 0.4235], ["N", 0.3333, 0.5, 0.4235], ["N", 0.5, 0.8333, 0.4235], ["N", 0.5, 0.3333, 0.4235], ["N", 0.6667, 0.6667, 0.4235], ["N", 0.8333, 1.0, 0.4235], ["N", 0.6667, 0.1667, 0.4235], ["N", 0.8333, 0.5, 0.4235], ["N", 0.0, 0.8333, 0.4235], ["N", 1.0, 0.3333, 0.4235], ["Ga", 0.1667, 0.6667, 0.3862], ["Ga", 0.3333, 1.0, 0.3862], ["Ga", 0.1667, 0.1667, 0.3862], ["Ga", 0.3333, 0.5, 0.3862], ["Ga", 0.5, 0.8333, 0.3862], ["Ga", 0.5, 0.3333, 0.3862], ["Ga", 0.6667, 0.6667, 0.3862], ["Ga", 0.8333, 1.0, 0.3862], ["Ga", 0.6667, 0.1667, 0.3862], ["Ga", 0.8333, 0.5, 0.3862], ["Ga", 0.0, 0.8333, 0.3862], ["Ga", 1.0, 0.3333, 0.3862], ["N", 0.0, 0.5, 0.374], ["N", 0.1667, 0.8333, 0.374], ["N", 0.0, 0.0, 0.374], ["N", 0.1667, 0.3333, 0.374], ["N", 0.3333, 0.6667, 0.374], ["N", 0.3333, 0.1667, 0.374], ["N", 0.5, 0.5, 0.374], ["N", 0.6667, 0.8333, 0.374], ["N", 0.5, 0.0, 0.374], ["N", 0.6667, 0.3333, 0.374], ["N", 0.8333, 0.6667, 0.374], ["N", 0.8333, 0.1667, 0.374], ["Ga", 0.0, 0.5, 0.3367], ["Ga", 0.1667, 0.8333, 0.3367], ["Ga", 0.0, 0.0, 0.3367], ["Ga", 0.1667, 0.3333, 0.3367], ["Ga", 0.3333, 0.6667, 0.3367], ["Ga", 0.3333, 0.1667, 0.3367], ["Ga", 0.5, 0.5, 0.3367], ["Ga", 0.6667, 0.8333, 0.3367], ["Ga", 0.5, 0.0, 0.3367], ["Ga", 0.6667, 0.3333, 0.3367], ["Ga", 0.8333, 0.6667, 0.3367], ["Ga", 0.8333, 0.1667, 0.3367], ["N", 0.1667, 0.6667, 0.3245], ["N", 0.3333, 1.0, 0.3245], ["N", 0.1667, 0.1667, 0.3245], ["N", 0.3333, 0.5, 0.3245], ["N", 0.5, 0.8333, 0.3245], ["N", 0.5, 0.3333, 0.3245], ["N", 0.6667, 0.6667, 0.3245], ["N", 0.8333, 1.0, 0.3245], ["N", 0.6667, 0.1667, 0.3245], ["N", 0.8333, 0.5, 0.3245], ["N", 0.0, 0.8333, 0.3245], ["N", 1.0, 0.3333, 0.3245], ["H", 0.3333, 1.0, 0.3051], ["H", 0.1667, 0.1667, 0.3051], ["H", 0.3333, 0.5, 0.3051], ["H", 0.5, 0.8333, 0.3051], ["H", 0.6667, 0.6667, 0.3051], ["H", 0.6667, 0.1667, 0.3051], ["H", 0.8333, 0.5, 0.3051], ["H", 0.0, 0.8333, 0.3051], ["H", 1.0, 0.3333, 0.3051], ["Ga", 0.9991, 0.496, 0.0111], ["Ga", 0.1643, 0.8301, 0.9992], ["Ga", 0.9902, 0.9878, 0.9978], ["Ga", 0.1804, 0.3301, 0.9982], ["Ga", 0.3255, 0.6553, 0.9991], ["Ga", 0.3298, 0.1655, 0.0089], ["Ga", 0.5092, 0.5101, 0.9984], ["Ga", 0.6646, 0.8485, 0.9996], ["Ga", 0.4954, 0.0006, 0.9986], ["Ga", 0.664, 0.3271, 0.9968], ["Ga", 0.8357, 0.6665, 0.9968], ["Ga", 0.8482, 0.1762, 0.9978], ["N", 0.1667, 0.6662, 0.0135], ["N", 0.3289, 0.9968, 0.0133], ["N", 0.1572, 0.1564, 0.0128], ["N", 0.3389, 0.498, 0.0122], ["N", 0.4889, 0.8296, 0.0115], ["N", 0.5014, 0.3355, 0.0113], ["N", 0.6745, 0.6778, 0.011], ["N", 0.8369, 0.0068, 0.012], ["N", 0.6712, 0.1655, 0.0106], ["N", 0.8287, 0.4958, 0.0114], ["N", 0.9983, 0.8283, 0.0118], ["N", 0.014, 0.3352, 0.0131], ["Ga", 0.1706, 0.6702, 0.0507], ["Ga", 0.3331, 0.9971, 0.0505], ["Ga", 0.1622, 0.1649, 0.0502], ["Ga", 0.3342, 0.4998, 0.0491], ["Ga", 0.4989, 0.8328, 0.0489], ["Ga", 0.503, 0.3368, 0.0497], ["Ga", 0.6684, 0.6693, 0.0485], ["Ga", 0.8339, 0.0006, 0.049], ["Ga", 0.6677, 0.1663, 0.0481], ["Ga", 0.8288, 0.5002, 0.0499], ["Ga", 0.9994, 0.8329, 0.0487], ["Ga", 0.0013, 0.3291, 0.0505], ["N", 0.0, 0.5, 0.0617], ["N", 0.1667, 0.8333, 0.0617], ["N", 0.0, 0.0, 0.0617], ["N", 0.1667, 0.3333, 0.0617], ["N", 0.3333, 0.6667, 0.0617], ["N", 0.3333, 0.1667, 0.0617], ["N", 0.5, 0.5, 0.0617], ["N", 0.6667, 0.8333, 0.0617], ["N", 0.5, 0.0, 0.0617], ["N", 0.6667, 0.3333, 0.0617], ["N", 0.8333, 0.6667, 0.0617], ["N", 0.8333, 0.1667, 0.0617], ["Ga", 0.0, 0.5, 0.099], ["Ga", 0.1667, 0.8333, 0.099], ["Ga", 0.0, 0.0, 0.099], ["Ga", 0.1667, 0.3333, 0.099], ["Ga", 0.3333, 0.6667, 0.099], ["Ga", 0.3333, 0.1667, 0.099], ["Ga", 0.5, 0.5, 0.099], ["Ga", 0.6667, 0.8333, 0.099], ["Ga", 0.5, 0.0, 0.099], ["Ga", 0.6667, 0.3333, 0.099], ["Ga", 0.8333, 0.6667, 0.099], ["Ga", 0.8333, 0.1667, 0.099], ["N", 0.1667, 0.6667, 0.1112], ["N", 0.3333, 1.0, 0.1112], ["N", 0.1667, 0.1667, 0.1112], ["N", 0.3333, 0.5, 0.1112], ["N", 0.5, 0.8333, 0.1112], ["N", 0.5, 0.3333, 0.1112], ["N", 0.6667, 0.6667, 0.1112], ["N", 0.8333, 1.0, 0.1112], ["N", 0.6667, 0.1667, 0.1112], ["N", 0.8333, 0.5, 0.1112], ["N", 0.0, 0.8333, 0.1112], ["N", 1.0, 0.3333, 0.1112], ["Ga", 0.1667, 0.6667, 0.1485], ["Ga", 0.3333, 1.0, 0.1485], ["Ga", 0.1667, 0.1667, 0.1485], ["Ga", 0.3333, 0.5, 0.1485], ["Ga", 0.5, 0.8333, 0.1485], ["Ga", 0.5, 0.3333, 0.1485], ["Ga", 0.6667, 0.6667, 0.1485], ["Ga", 0.8333, 1.0, 0.1485], ["Ga", 0.6667, 0.1667, 0.1485], ["Ga", 0.8333, 0.5, 0.1485], ["Ga", 0.0, 0.8333, 0.1485], ["Ga", 1.0, 0.3333, 0.1485], ["N", 0.0, 0.5, 0.1607], ["N", 0.1667, 0.8333, 0.1607], ["N", 0.0, 0.0, 0.1607], ["N", 0.1667, 0.3333, 0.1607], ["N", 0.3333, 0.6667, 0.1607], ["N", 0.3333, 0.1667, 0.1607], ["N", 0.5, 0.5, 0.1607], ["N", 0.6667, 0.8333, 0.1607], ["N", 0.5, 0.0, 0.1607], ["N", 0.6667, 0.3333, 0.1607], ["N", 0.8333, 0.6667, 0.1607], ["N", 0.8333, 0.1667, 0.1607], ["Ga", 0.0, 0.5, 0.198], ["Ga", 0.1667, 0.8333, 0.198], ["Ga", 0.0, 0.0, 0.198], ["Ga", 0.1667, 0.3333, 0.198], ["Ga", 0.3333, 0.6667, 0.198], ["Ga", 0.3333, 0.1667, 0.198], ["Ga", 0.5, 0.5, 0.198], ["Ga", 0.6667, 0.8333, 0.198], ["Ga", 0.5, 0.0, 0.198], ["Ga", 0.6667, 0.3333, 0.198], ["Ga", 0.8333, 0.6667, 0.198], ["Ga", 0.8333, 0.1667, 0.198], ["N", 0.1667, 0.6667, 0.2102], ["N", 0.3333, 1.0, 0.2102], ["N", 0.1667, 0.1667, 0.2102], ["N", 0.3333, 0.5, 0.2102], ["N", 0.5, 0.8333, 0.2102], ["N", 0.5, 0.3333, 0.2102], ["N", 0.6667, 0.6667, 0.2102], ["N", 0.8333, 1.0, 0.2102], ["N", 0.6667, 0.1667, 0.2102], ["N", 0.8333, 0.5, 0.2102], ["N", 0.0, 0.8333, 0.2102], ["N", 1.0, 0.3333, 0.2102], ["H", 0.3333, 1.0, 0.2296], ["H", 0.1667, 0.1667, 0.2296], ["H", 0.3333, 0.5, 0.2296], ["H", 0.5, 0.8333, 0.2296], ["H", 0.6667, 0.6667, 0.2296], ["H", 0.6667, 0.1667, 0.2296], ["H", 0.8333, 0.5, 0.2296], ["H", 0.0, 0.8333, 0.2296], ["H", 1.0, 0.3333, 0.2296], ["O", 0.9062, 0.2382, 0.9648], ["O", 0.9728, 0.6453, 0.7179], ["Sr", 0.5599, 0.567, 0.8199], ["Sr", 0.4298, 0.8638, 0.6511], ["O", 0.7344, 0.8867, 0.8525], ["O", 0.2894, 0.9232, 0.7361], ["Sr", 0.8492, 0.5313, 0.644], ["Sr", 0.0966, 0.4335, 0.6495], ["Sr", 0.6935, 0.4763, 0.9291], ["Sr", 0.8973, 0.7948, 0.592], ["Sr", 0.0427, 0.1646, 0.9381], ["O", 0.4814, 0.023, 0.6871], ["Sr", 0.6862, 0.8114, 0.7254], ["O", 0.6005, 0.235, 0.731], ["O", 0.1776, 0.0292, 0.92], ["O", 0.4154, 0.1687, 0.8694], ["O", 0.2354, 0.2992, 0.9663], ["O", 0.1176, 0.2547, 0.794], ["O", 0.8417, 0.6552, 0.9616], ["Y", 0.6039, 0.1723, 0.8833], ["O", 0.6513, 0.1749, 0.8427], ["Sr", 0.3731, 0.1759, 0.9475], ["O", 0.4243, 0.0061, 0.7984], ["Y", 0.3893, 0.1316, 0.7123], ["Sr", 0.3004, 0.042, 0.5918], ["Sr", 0.3913, 0.476, 0.7148], ["Sr", 0.8076, 0.4148, 0.824], ["O", 0.9618, 0.9537, 0.9633], ["Y", 0.0785, 0.1616, 0.7078], ["O", 0.031, 0.9321, 0.7717], ["O", 0.2632, 0.5935, 0.7359], ["O", 0.2197, 0.3535, 0.6216], ["O", 0.5422, 0.5524, 0.9644], ["Sr", 0.3459, 0.7832, 0.7059], ["Sr", 0.3817, 0.8011, 0.7697], ["Sr", 0.7472, 0.8544, 0.6601], ["O", 0.8237, 0.7629, 0.9101], ["O", 0.539, 0.7662, 0.6872], ["O", 0.0687, 0.9145, 0.853], ["Sr", 0.1495, 0.6075, 0.5878], ["Sr", 0.2547, 0.1659, 0.7757], ["Sr", 0.3906, 0.4577, 0.5905], ["O", 0.8483, 0.2563, 0.7938], ["O", 0.1553, 0.7971, 0.9652], ["O", 0.1726, 0.3443, 0.6838], ["O", 0.1646, 0.382, 0.9118], ["Y", 0.078, 0.7882, 0.7485], ["O", 0.9559, 0.4424, 0.6115], ["Sr", 0.9612, 0.2137, 0.8284], ["Sr", 0.6242, 0.1708, 0.7718], ["O", 0.6323, 0.9162, 0.6252], ["O", 0.164, 0.4029, 0.5671], ["Sr", 0.5227, 0.7737, 0.8814], ["O", 0.1894, 0.6749, 0.6646], ["O", 0.4502, 0.3725, 0.9195], ["O", 0.8332, 0.3585, 0.6768], ["O", 0.7973, 0.5764, 0.5674], ["Sr", 0.0424, 0.4758, 0.7068], ["Sr", 0.584, 0.2175, 0.6569], ["O", 0.093, 0.6839, 0.9153], ["Sr", 0.033, 0.806, 0.8115], ["O", 0.9728, 0.261, 0.7336], ["O", 0.3276, 0.0132, 0.635], ["O", 0.3776, 0.2631, 0.5672], ["Sr", 0.723, 0.1263, 0.7096], ["Sr", 0.2642, 0.605, 0.8343], ["Sr", 0.6835, 0.1323, 0.9445], ["O", 0.3937, 0.6949, 0.5729], ["O", 0.1898, 0.0706, 0.6868], ["O", 0.8114, 0.6438, 0.8345], ["O", 0.6504, 0.3195, 0.9624], ["Sr", 0.3029, 0.256, 0.656], ["Sr", 0.8997, 0.0899, 0.7679], ["Y", 0.6027, 0.9178, 0.586], ["O", 0.6328, 0.382, 0.6229], ["O", 0.3714, 0.8305, 0.8548], ["O", 0.7947, 0.1444, 0.5709], ["Sr", 0.2434, 0.9197, 0.8822], ["O", 0.5368, 0.3316, 0.8078], ["O", 0.6516, 0.9757, 0.7529], ["O", 0.5207, 0.9929, 0.9065], ["O", 0.4618, 0.0218, 0.9655], ["O", 0.7743, 0.3288, 0.9061], ["O", 0.1032, 0.6762, 0.7814], ["O", 0.4914, 0.3229, 0.6855], ["O", 0.4157, 0.5389, 0.8567], ["Sr", 0.0142, 0.2162, 0.5942], ["O", 0.8614, 0.0, 0.6972], ["O", 0.4496, 0.6994, 0.8035], ["O", 0.2683, 0.2285, 0.7335], ["O", 0.1399, 0.8091, 0.5726], ["O", 0.9048, 0.7766, 0.6384], ["Sr", 0.3244, 0.3275, 0.882], ["Y", 0.4522, 0.147, 0.8288], ["Sr", 0.02, 0.4635, 0.8908], ["Sr", 0.0362, 0.5392, 0.9534], ["Sr", 0.0946, 0.4376, 0.7697], ["Y", 0.6939, 0.7545, 0.9455], ["O", 0.6155, 0.5834, 0.7312], ["Sr", 0.7139, 0.4644, 0.7134], ["Y", 0.3537, 0.4872, 0.9391], ["O", 0.7085, 0.8191, 0.5685], ["O", 0.0362, 0.0287, 0.5724], ["Y", 0.0265, 0.8296, 0.9363], ["O", 0.0158, 0.4313, 0.8457], ["O", 0.6599, 0.9008, 0.966], ["O", 0.5024, 0.6967, 0.9238], ["Sr", 0.7349, 0.3473, 0.5881], ["Sr", 0.1227, 0.8656, 0.6633], ["O", 0.2715, 0.6009, 0.9655], ["Sr", 0.5697, 0.9222, 0.825], ["Sr", 0.3698, 0.8191, 0.9401], ["O", 0.4915, 0.0233, 0.5708], ["Y", 0.8574, 0.7977, 0.8656]]}, "structure_after_r2scan": {"lattice_angstrom": [[9.567, 5.524, 0.0], [-9.567, 5.524, 0.0], [0.0, 0.0, 52.472]], "sites_fractional": [["Ga", 0.0062, 0.4974, 0.5275], ["Ga", 0.1566, 0.8266, 0.5383], ["Ga", 0.0045, 0.0041, 0.5382], ["Ga", 0.1666, 0.3386, 0.5361], ["Ga", 0.3491, 0.6743, 0.5388], ["Ga", 0.335, 0.1796, 0.536], ["Ga", 0.5031, 0.4994, 0.529], ["Ga", 0.6772, 0.8329, 0.5353], ["Ga", 0.4927, 0.0062, 0.5367], ["Ga", 0.6714, 0.3394, 0.5273], ["Ga", 0.8254, 0.6517, 0.5356], ["Ga", 0.8235, 0.1577, 0.5367], ["N", 0.175, 0.6674, 0.5241], ["N", 0.3232, 0.0011, 0.5243], ["N", 0.167, 0.1729, 0.523], ["N", 0.3377, 0.5047, 0.523], ["N", 0.508, 0.8423, 0.5241], ["N", 0.5038, 0.3351, 0.5201], ["N", 0.6684, 0.6649, 0.5213], ["N", 0.8387, 0.002, 0.5229], ["N", 0.6628, 0.1672, 0.5223], ["N", 0.8415, 0.5002, 0.5196], ["N", 0.992, 0.8274, 0.5243], ["N", 0.9931, 0.3247, 0.5221], ["Ga", 0.1711, 0.6705, 0.4856], ["Ga", 0.3315, 0.0001, 0.4867], ["Ga", 0.1656, 0.1666, 0.4862], ["Ga", 0.3321, 0.501, 0.4853], ["Ga", 0.5016, 0.8348, 0.4867], ["Ga", 0.4982, 0.332, 0.4832], ["Ga", 0.6683, 0.6685, 0.4845], ["Ga", 0.8352, 0.0002, 0.4861], ["Ga", 0.6662, 0.1638, 0.4849], ["Ga", 0.8348, 0.5021, 0.4829], ["Ga", 0.9994, 0.8339, 0.4869], ["Ga", 0.9986, 0.3292, 0.4849], ["N", 0.0, 0.5, 0.473], ["N", 0.1667, 0.8333, 0.473], ["N", 0.0, 0.0, 0.473], ["N", 0.1667, 0.3333, 0.473], ["N", 0.3333, 0.6667, 0.473], ["N", 0.3333, 0.1667, 0.473], ["N", 0.5, 0.5, 0.473], ["N", 0.6667, 0.8333, 0.473], ["N", 0.5, 0.0, 0.473], ["N", 0.6667, 0.3333, 0.473], ["N", 0.8333, 0.6667, 0.473], ["N", 0.8333, 0.1667, 0.473], ["Ga", 0.0, 0.5, 0.4357], ["Ga", 0.1667, 0.8333, 0.4357], ["Ga", 0.0, 0.0, 0.4357], ["Ga", 0.1667, 0.3333, 0.4357], ["Ga", 0.3333, 0.6667, 0.4357], ["Ga", 0.3333, 0.1667, 0.4357], ["Ga", 0.5, 0.5, 0.4357], ["Ga", 0.6667, 0.8333, 0.4357], ["Ga", 0.5, 0.0, 0.4357], ["Ga", 0.6667, 0.3333, 0.4357], ["Ga", 0.8333, 0.6667, 0.4357], ["Ga", 0.8333, 0.1667, 0.4357], ["N", 0.1667, 0.6667, 0.4235], ["N", 0.3333, 1.0, 0.4235], ["N", 0.1667, 0.1667, 0.4235], ["N", 0.3333, 0.5, 0.4235], ["N", 0.5, 0.8333, 0.4235], ["N", 0.5, 0.3333, 0.4235], ["N", 0.6667, 0.6667, 0.4235], ["N", 0.8333, 1.0, 0.4235], ["N", 0.6667, 0.1667, 0.4235], ["N", 0.8333, 0.5, 0.4235], ["N", 0.0, 0.8333, 0.4235], ["N", 1.0, 0.3333, 0.4235], ["Ga", 0.1667, 0.6667, 0.3862], ["Ga", 0.3333, 1.0, 0.3862], ["Ga", 0.1667, 0.1667, 0.3862], ["Ga", 0.3333, 0.5, 0.3862], ["Ga", 0.5, 0.8333, 0.3862], ["Ga", 0.5, 0.3333, 0.3862], ["Ga", 0.6667, 0.6667, 0.3862], ["Ga", 0.8333, 1.0, 0.3862], ["Ga", 0.6667, 0.1667, 0.3862], ["Ga", 0.8333, 0.5, 0.3862], ["Ga", 0.0, 0.8333, 0.3862], ["Ga", 1.0, 0.3333, 0.3862], ["N", 0.0, 0.5, 0.374], ["N", 0.1667, 0.8333, 0.374], ["N", 0.0, 0.0, 0.374], ["N", 0.1667, 0.3333, 0.374], ["N", 0.3333, 0.6667, 0.374], ["N", 0.3333, 0.1667, 0.374], ["N", 0.5, 0.5, 0.374], ["N", 0.6667, 0.8333, 0.374], ["N", 0.5, 0.0, 0.374], ["N", 0.6667, 0.3333, 0.374], ["N", 0.8333, 0.6667, 0.374], ["N", 0.8333, 0.1667, 0.374], ["Ga", 0.0, 0.5, 0.3367], ["Ga", 0.1667, 0.8333, 0.3367], ["Ga", 0.0, 0.0, 0.3367], ["Ga", 0.1667, 0.3333, 0.3367], ["Ga", 0.3333, 0.6667, 0.3367], ["Ga", 0.3333, 0.1667, 0.3367], ["Ga", 0.5, 0.5, 0.3367], ["Ga", 0.6667, 0.8333, 0.3367], ["Ga", 0.5, 0.0, 0.3367], ["Ga", 0.6667, 0.3333, 0.3367], ["Ga", 0.8333, 0.6667, 0.3367], ["Ga", 0.8333, 0.1667, 0.3367], ["N", 0.1667, 0.6667, 0.3245], ["N", 0.3333, 1.0, 0.3245], ["N", 0.1667, 0.1667, 0.3245], ["N", 0.3333, 0.5, 0.3245], ["N", 0.5, 0.8333, 0.3245], ["N", 0.5, 0.3333, 0.3245], ["N", 0.6667, 0.6667, 0.3245], ["N", 0.8333, 1.0, 0.3245], ["N", 0.6667, 0.1667, 0.3245], ["N", 0.8333, 0.5, 0.3245], ["N", 0.0, 0.8333, 0.3245], ["N", 1.0, 0.3333, 0.3245], ["H", 0.3333, 1.0, 0.3051], ["H", 0.1667, 0.1667, 0.3051], ["H", 0.3333, 0.5, 0.3051], ["H", 0.5, 0.8333, 0.3051], ["H", 0.6667, 0.6667, 0.3051], ["H", 0.6667, 0.1667, 0.3051], ["H", 0.8333, 0.5, 0.3051], ["H", 0.0, 0.8333, 0.3051], ["H", 1.0, 0.3333, 0.3051], ["Ga", 0.0009, 0.5008, 0.0088], ["Ga", 0.1653, 0.8341, 0.9989], ["Ga", 0.991, 0.9891, 0.9981], ["Ga", 0.1786, 0.3307, 0.9985], ["Ga", 0.3244, 0.6554, 0.9989], ["Ga", 0.3304, 0.1686, 0.0073], ["Ga", 0.5083, 0.5104, 0.9986], ["Ga", 0.6657, 0.849, 0.9997], ["Ga", 0.4952, 0.9991, 0.9992], ["Ga", 0.6633, 0.3269, 0.9969], ["Ga", 0.8347, 0.6685, 0.9969], ["Ga", 0.8466, 0.1753, 0.998], ["N", 0.1676, 0.6698, 0.0132], ["N", 0.3302, 0.0005, 0.0132], ["N", 0.1579, 0.1578, 0.013], ["N", 0.338, 0.4983, 0.0124], ["N", 0.4894, 0.8287, 0.0117], ["N", 0.5022, 0.3374, 0.0115], ["N", 0.6735, 0.6784, 0.0112], ["N", 0.8372, 0.0075, 0.0124], ["N", 0.671, 0.1657, 0.0109], ["N", 0.8291, 0.4971, 0.0112], ["N", 0.9982, 0.8289, 0.0121], ["N", 0.0129, 0.3381, 0.0127], ["Ga", 0.1699, 0.67, 0.0502], ["Ga", 0.3329, 0.9981, 0.0501], ["Ga", 0.1627, 0.1648, 0.05], ["Ga", 0.3342, 0.4999, 0.049], ["Ga", 0.4987, 0.8324, 0.0488], ["Ga", 0.5025, 0.3364, 0.0494], ["Ga", 0.6684, 0.6695, 0.0483], ["Ga", 0.834, 0.0009, 0.049], ["Ga", 0.6677, 0.1664, 0.0482], ["Ga", 0.8296, 0.5003, 0.0494], ["Ga", 0.9994, 0.8328, 0.0486], ["Ga", 0.0014, 0.3307, 0.05], ["N", 0.0, 0.5, 0.0617], ["N", 0.1667, 0.8333, 0.0617], ["N", 0.0, 0.0, 0.0617], ["N", 0.1667, 0.3333, 0.0617], ["N", 0.3333, 0.6667, 0.0617], ["N", 0.3333, 0.1667, 0.0617], ["N", 0.5, 0.5, 0.0617], ["N", 0.6667, 0.8333, 0.0617], ["N", 0.5, 0.0, 0.0617], ["N", 0.6667, 0.3333, 0.0617], ["N", 0.8333, 0.6667, 0.0617], ["N", 0.8333, 0.1667, 0.0617], ["Ga", 0.0, 0.5, 0.099], ["Ga", 0.1667, 0.8333, 0.099], ["Ga", 0.0, 0.0, 0.099], ["Ga", 0.1667, 0.3333, 0.099], ["Ga", 0.3333, 0.6667, 0.099], ["Ga", 0.3333, 0.1667, 0.099], ["Ga", 0.5, 0.5, 0.099], ["Ga", 0.6667, 0.8333, 0.099], ["Ga", 0.5, 0.0, 0.099], ["Ga", 0.6667, 0.3333, 0.099], ["Ga", 0.8333, 0.6667, 0.099], ["Ga", 0.8333, 0.1667, 0.099], ["N", 0.1667, 0.6667, 0.1112], ["N", 0.3333, 1.0, 0.1112], ["N", 0.1667, 0.1667, 0.1112], ["N", 0.3333, 0.5, 0.1112], ["N", 0.5, 0.8333, 0.1112], ["N", 0.5, 0.3333, 0.1112], ["N", 0.6667, 0.6667, 0.1112], ["N", 0.8333, 1.0, 0.1112], ["N", 0.6667, 0.1667, 0.1112], ["N", 0.8333, 0.5, 0.1112], ["N", 0.0, 0.8333, 0.1112], ["N", 1.0, 0.3333, 0.1112], ["Ga", 0.1667, 0.6667, 0.1485], ["Ga", 0.3333, 1.0, 0.1485], ["Ga", 0.1667, 0.1667, 0.1485], ["Ga", 0.3333, 0.5, 0.1485], ["Ga", 0.5, 0.8333, 0.1485], ["Ga", 0.5, 0.3333, 0.1485], ["Ga", 0.6667, 0.6667, 0.1485], ["Ga", 0.8333, 1.0, 0.1485], ["Ga", 0.6667, 0.1667, 0.1485], ["Ga", 0.8333, 0.5, 0.1485], ["Ga", 0.0, 0.8333, 0.1485], ["Ga", 1.0, 0.3333, 0.1485], ["N", 0.0, 0.5, 0.1607], ["N", 0.1667, 0.8333, 0.1607], ["N", 0.0, 0.0, 0.1607], ["N", 0.1667, 0.3333, 0.1607], ["N", 0.3333, 0.6667, 0.1607], ["N", 0.3333, 0.1667, 0.1607], ["N", 0.5, 0.5, 0.1607], ["N", 0.6667, 0.8333, 0.1607], ["N", 0.5, 0.0, 0.1607], ["N", 0.6667, 0.3333, 0.1607], ["N", 0.8333, 0.6667, 0.1607], ["N", 0.8333, 0.1667, 0.1607], ["Ga", 0.0, 0.5, 0.198], ["Ga", 0.1667, 0.8333, 0.198], ["Ga", 0.0, 0.0, 0.198], ["Ga", 0.1667, 0.3333, 0.198], ["Ga", 0.3333, 0.6667, 0.198], ["Ga", 0.3333, 0.1667, 0.198], ["Ga", 0.5, 0.5, 0.198], ["Ga", 0.6667, 0.8333, 0.198], ["Ga", 0.5, 0.0, 0.198], ["Ga", 0.6667, 0.3333, 0.198], ["Ga", 0.8333, 0.6667, 0.198], ["Ga", 0.8333, 0.1667, 0.198], ["N", 0.1667, 0.6667, 0.2102], ["N", 0.3333, 1.0, 0.2102], ["N", 0.1667, 0.1667, 0.2102], ["N", 0.3333, 0.5, 0.2102], ["N", 0.5, 0.8333, 0.2102], ["N", 0.5, 0.3333, 0.2102], ["N", 0.6667, 0.6667, 0.2102], ["N", 0.8333, 1.0, 0.2102], ["N", 0.6667, 0.1667, 0.2102], ["N", 0.8333, 0.5, 0.2102], ["N", 0.0, 0.8333, 0.2102], ["N", 1.0, 0.3333, 0.2102], ["H", 0.3333, 1.0, 0.2296], ["H", 0.1667, 0.1667, 0.2296], ["H", 0.3333, 0.5, 0.2296], ["H", 0.5, 0.8333, 0.2296], ["H", 0.6667, 0.6667, 0.2296], ["H", 0.6667, 0.1667, 0.2296], ["H", 0.8333, 0.5, 0.2296], ["H", 0.0, 0.8333, 0.2296], ["H", 1.0, 0.3333, 0.2296], ["O", 0.9015, 0.2339, 0.9648], ["O", 0.9098, 0.5827, 0.7258], ["Sr", 0.5691, 0.5778, 0.8202], ["Sr", 0.3972, 0.8441, 0.6513], ["O", 0.6877, 0.8428, 0.8525], ["O", 0.2318, 0.8808, 0.7372], ["Sr", 0.81, 0.5111, 0.6431], ["Sr", 0.0567, 0.4167, 0.6502], ["Sr", 0.6839, 0.4731, 0.9301], ["Sr", 0.8796, 0.7793, 0.5911], ["Sr", 0.0404, 0.1561, 0.938], ["O", 0.4197, 0.9934, 0.6867], ["Sr", 0.6252, 0.7775, 0.7238], ["O", 0.5401, 0.1962, 0.7311], ["O", 0.1578, 0.0258, 0.9183], ["O", 0.4094, 0.1717, 0.8676], ["O", 0.2284, 0.297, 0.9667], ["O", 0.0577, 0.2183, 0.7946], ["O", 0.8314, 0.6587, 0.9619], ["Y", 0.5987, 0.1884, 0.8838], ["O", 0.6312, 0.1434, 0.8446], ["Sr", 0.3707, 0.1447, 0.9424], ["O", 0.3662, 0.0, 0.8026], ["Y", 0.3281, 0.0928, 0.7132], ["Sr", 0.28, 0.0297, 0.5907], ["Sr", 0.3281, 0.4293, 0.7182], ["Sr", 0.827, 0.4521, 0.8151], ["O", 0.9642, 0.9558, 0.964], ["Y", 0.0203, 0.1232, 0.7081], ["O", 0.9876, 0.8917, 0.775], ["O", 0.2166, 0.5639, 0.7368], ["O", 0.1961, 0.3515, 0.6227], ["O", 0.536, 0.5487, 0.9645], ["Sr", 0.2847, 0.7479, 0.7054], ["Sr", 0.3469, 0.7683, 0.7691], ["Sr", 0.7108, 0.8355, 0.6594], ["O", 0.8103, 0.7534, 0.9105], ["O", 0.4946, 0.7579, 0.6846], ["O", 0.057, 0.9243, 0.8562], ["Sr", 0.14, 0.5899, 0.5904], ["Sr", 0.1897, 0.1219, 0.7772], ["Sr", 0.3887, 0.4364, 0.5951], ["O", 0.8007, 0.2333, 0.7909], ["O", 0.1618, 0.8181, 0.9648], ["O", 0.1141, 0.3115, 0.6847], ["O", 0.1433, 0.3987, 0.9163], ["Y", 0.0255, 0.7417, 0.7528], ["O", 0.9248, 0.4252, 0.6111], ["Sr", 0.8848, 0.1819, 0.8289], ["Sr", 0.5742, 0.1454, 0.7719], ["O", 0.6055, 0.91, 0.6254], ["O", 0.1575, 0.3946, 0.568], ["Sr", 0.4822, 0.6998, 0.8797], ["O", 0.1487, 0.6582, 0.6625], ["O", 0.4347, 0.3617, 0.9186], ["O", 0.7816, 0.3401, 0.6763], ["O", 0.7631, 0.5546, 0.5655], ["Sr", 0.9794, 0.4292, 0.7083], ["Sr", 0.5294, 0.1982, 0.6575], ["O", 0.092, 0.6919, 0.915], ["Sr", 0.0524, 0.8169, 0.8159], ["O", 0.917, 0.22, 0.7336], ["O", 0.2961, 0.0095, 0.6341], ["O", 0.3753, 0.257, 0.5676], ["Sr", 0.6577, 0.0841, 0.7099], ["Sr", 0.232, 0.5446, 0.8314], ["Sr", 0.6768, 0.1257, 0.9444], ["O", 0.3845, 0.6972, 0.5733], ["O", 0.135, 0.0388, 0.6863], ["O", 0.8185, 0.6492, 0.837], ["O", 0.6469, 0.3131, 0.9627], ["Sr", 0.2505, 0.2341, 0.6579], ["Sr", 0.8409, 0.053, 0.7686], ["Y", 0.5885, 0.9118, 0.5862], ["O", 0.589, 0.3674, 0.6218], ["O", 0.3165, 0.7555, 0.8591], ["O", 0.7849, 0.1364, 0.5706], ["Sr", 0.2358, 0.9129, 0.8825], ["O", 0.5712, 0.3577, 0.8071], ["O", 0.5925, 0.9423, 0.752], ["O", 0.4796, 0.0299, 0.9104], ["O", 0.4621, 0.01, 0.9661], ["O", 0.7777, 0.3375, 0.9068], ["O", 0.0488, 0.6309, 0.7866], ["O", 0.4321, 0.2916, 0.6873], ["O", 0.3887, 0.4888, 0.8544], ["Sr", 0.0002, 0.2067, 0.5944], ["O", 0.8076, 0.9634, 0.6979], ["O", 0.4255, 0.686, 0.8041], ["O", 0.2049, 0.1842, 0.7345], ["O", 0.1246, 0.7887, 0.5722], ["O", 0.8683, 0.7572, 0.6367], ["Sr", 0.2906, 0.287, 0.8819], ["Y", 0.4652, 0.1745, 0.8283], ["Sr", 0.016, 0.487, 0.8864], ["Sr", 0.0303, 0.4841, 0.9469], ["Sr", 0.0375, 0.3958, 0.7696], ["Y", 0.6857, 0.7512, 0.9451], ["O", 0.5572, 0.5523, 0.7308], ["Sr", 0.657, 0.4294, 0.7149], ["Y", 0.3484, 0.4797, 0.9396], ["O", 0.7007, 0.817, 0.5692], ["O", 0.0322, 0.0205, 0.5726], ["Y", 0.0177, 0.8209, 0.9364], ["O", 0.9848, 0.4105, 0.8435], ["O", 0.6649, 0.9022, 0.9663], ["O", 0.4914, 0.6933, 0.9243], ["Sr", 0.6984, 0.3225, 0.5885], ["Sr", 0.0939, 0.8535, 0.6596], ["O", 0.264, 0.5956, 0.966], ["Sr", 0.5077, 0.8888, 0.8301], ["Sr", 0.3497, 0.8089, 0.939], ["O", 0.4865, 0.0275, 0.5711], ["Y", 0.8455, 0.7961, 0.867]]}, "definitions": "The barrier for holes is the channel's valence edge less the insulator's, and that for electrons is the insulator's conduction edge less the channel's. By our own rule, the glass's valence edge passes over one filled level for every 20 anions, which in oxides usually puts it 0.2 to 0.7 eV under the highest, and with nitrogen can put it further. Its conduction edge passes over up to as many empty levels that are spread over fewer than ten atoms.", "run_times": ["r²SCAN and HSE06 on the channel's crystal (4 atoms): 11 s on 16 vCPUs (Intel Xeon).", "melt, quench and vibrations of the glass with PET-MAD, 6 runs (105 atoms): 1,446 to 1,739 s each on 4 vCPUs (AMD EPYC).", "r²SCAN relaxation of the glass in the DFT code, 6 runs (105 atoms): 186 to 586 s each on 16 vCPUs (Intel Xeon).", "levels of the glass in the DFT code, once with HSE06 and twice with dielectric-dependent PBE0, 6 runs (105 atoms): 464 to 1,148 s each on 16 vCPUs (Intel Xeon).", "melt and quench of the insulator on the channel with PET-MAD, 10 runs (282 atoms): 878 to 1,743 s each on 16 vCPUs (AMD EPYC, Intel Xeon).", "r²SCAN relaxation of the stack in the DFT code, 10 runs (372 atoms): 611 to 2,356 s each on 16 vCPUs (Intel Xeon)."]}